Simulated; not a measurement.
{"title": "The residual resistivity of Ru (hcp) with Ir on sites of Ru, 25.0 for each 100 of all its sites", "composition, at.%": {"Ru": 75.0, "Ir": 25.0}, "the perfect crystal": "Ru (hcp), P6_3/mmc (194)", "series": ["The residual resistivity of Ru (hcp) with Ir on sites of Ru", "The residual resistivity of Ru (hcp) with defects, about 25 for each 100 of all the crystal's sites", "The residual resistivity of metals with Ir on sites of the host, about 25 for each 100 of all the crystal's sites"], "method": "The Kubo–Greenwood formula, summed by our own script on the levels and velocities of plane-wave PAW DFT in VASP 6.6.1, in r²SCAN, PBEsol and LDA, all on structures that PBEsol relaxed at 400 eV on 2×2×2 k-points. Each method has one self-consistent run on each cell, on 8 other inequivalent k-points, at 400 eV, with a Gaussian smearing of 0.1 eV and the PBE PAW datasets Ru and Ir. The runs have no spin, and no moments were tried. A periodic cell conducts perfectly by itself, so each one's conductivity, as a mean over directions, was summed with an added scattering rate η of 0.1 to 0.5 eV (a Lorentzian's half width), and fitted to 1/(ρ + aη) + cη. The result is the cells' mean ρ, and the extrapolation is our own. The atoms are at rest, so it leaves out phonons, as well as grain boundaries, surfaces, spin–orbit coupling and localisation beyond the cell.", "structures found by": "Three supercells of different shapes each had 192 Ru sites. In each, 48 random Ru atoms were replaced by Ir. Each cell was shaken and relaxed on the learned potential PET-MAD, and PBEsol then relaxed its atoms and its cell. The disorder is frozen in, and wasn't annealed. We didn't calculate whether the crystal would hold so much, or would hold it in this form, so a real film may instead have other defects, clusters or a second phase.", "our tests": "We compared about 680 of our results with about 3 defects for each 100 sites, in PBEsol, with the dilute limit by another method and program, which they needn't match exactly. In hosts with ample carriers, about 530 defects with no spin gave a median of 0.99 times that limit, with four fifths between 0.78 and 1.22 times, and all between 0.3 and 2.5. Another 70 weak scatterers, whose limit is under 5 µΩ·cm, gave 0.8 to 2.3 times, and 34 that were run with spin 0.2 to 1.9. In semimetals and other hosts with few carriers, 46 gave 0.1 to 3.3 times. That leaves out the cases that we call unresolved and ten whose guests lay in another place, and no larger amount was compared. The functionals share these errors, so their spread is no bound on them.", "lab check": "This method narrowly passed its lab check on crystals. r²SCAN (or PBEsol, for three with moments) was off by a factor of 1.32 on average, where our limit for passing is 1.35, against the measured residual resistivities of 21 crystals with 2 to 26% of vacancies or solutes. It gave 0.6 to 1.3 times the measured value, but 3.5 times for one nitride whose perfect crystal is unstable. It put in the right order all ten pairs that differ only in amount, and whose measured values differ by over 20%. None had interstitials or exchanged atoms, and none was of NiAl, TiN, Ru, Mo, Rh or Ir.", "doubts": ["Spin–orbit coupling, which these values lack, raised the resistivity of a lone defect of their sort by 36% in our other runs.", "Some of these results are doubtful; see the notes after them."], "results": {"r²SCAN": {"the residual resistivity, in µΩ·cm": 3.8, "the same from each cell alone, µΩ·cm": [4.6, 3.5, 3.2], "the same from η of 0.2 to 0.6 eV, µΩ·cm": 4.7, "the same for the perfect crystal, which should give zero, µΩ·cm": 0.3, "states at the Fermi level, per eV and atom": 0.69, "the perfect crystal's states there": 0.83}, "PBEsol": {"the residual resistivity, in µΩ·cm": 3.8, "the same from each cell alone, µΩ·cm": [4.8, 3.4, 3.1], "the same from η of 0.2 to 0.6 eV, µΩ·cm": 4.8, "the same for the perfect crystal, which should give zero, µΩ·cm": 0.3, "states at the Fermi level, per eV and atom": 0.7, "the perfect crystal's states there": 0.85}, "LDA": {"the residual resistivity, in µΩ·cm": 3.7, "the same from each cell alone, µΩ·cm": [4.6, 3.4, 3.1], "the same from η of 0.2 to 0.6 eV, µΩ·cm": 4.7, "the same for the perfect crystal, which should give zero, µΩ·cm": 0.3, "states at the Fermi level, per eV and atom": 0.7, "the perfect crystal's states there": 0.86}}, "the methods' range, as % of their mean": 3, "the resistivity over the number of defects for each 100 of all the sites, µΩ·cm": {"r²SCAN": 0.15, "PBEsol": 0.15, "LDA": 0.15}, "each element's rough share of the states at the Fermi level within the atoms' spheres, in r²SCAN, %": {"Ru": 78, "Ir": 22}, "the relaxed cells, in PBEsol": {"density, g/cm³": 15.3, "the perfect crystal's density, g/cm³": 12.7, "swelling over the perfect crystal with as many sites, % by volume (unsure by 0.5 points or more)": 1.6, "the largest principal strain of any cell against the perfect crystal, at equal volumes, % (unsure by up to 2 points)": 0.2, "rms move of the atoms from their sites, Å": 0.02, "shortest and typical distance from an atom of the first element to the nearest of the second, Å": {"Ir–Ir": [2.63, 2.66], "Ir–Ru": [2.61, 2.63], "Ru–Ru": [2.6, 2.62]}}, "the first cell": {"vectors, Å": [[5.397, -9.35, -8.528], [10.795, 0.001, 8.528], [-5.397, -9.348, 8.526]], "atoms, Å": [["Ru", 1.36, -14.8, 1.07], ["Ru", 2.71, -15.58, 3.19], ["Ru", 0.02, -12.46, 1.06], ["Ru", 1.35, -13.24, 3.18], ["Ru", 0.01, -12.46, 5.33], ["Ru", 1.34, -13.25, 7.47], ["Ru", -1.34, -10.12, 5.34], ["Ru", -0.01, -10.91, 7.46], ["Ru", -2.7, -7.78, 5.33], ["Ru", -1.35, -8.57, 7.45], ["Ru", 2.7, -17.12, 1.08], ["Ru", 4.04, -17.91, 3.21], ["Ru", 4.04, -14.81, 5.31], ["Ru", 5.39, -15.6, 7.45], ["Ru", 2.69, -12.47, 1.06], ["Ru", 4.04, -13.25, 3.17], ["Ru", 1.35, -10.12, 1.06], ["Ru", 2.69, -10.9, 3.17], ["Ru", 1.34, -10.12, 5.31], ["Ru", 1.33, -10.13, 9.58], ["Ru", 0.02, -7.8, 1.08], ["Ru", 1.35, -8.58, 3.18], ["Ru", 0.0, -7.8, 5.34], ["Ru", 1.34, -8.57, 7.45], ["Ru", 1.34, -8.57, 11.74], ["Ru", -1.36, -5.45, 5.35], ["Ru", -0.02, -6.23, 7.45], ["Ru", 4.03, -14.8, 1.06], ["Ru", 5.38, -15.58, 3.21], ["Ru", 2.69, -12.46, -3.19], ["Ru", 4.04, -13.24, -1.06], ["Ru", 6.74, -14.81, 5.33], ["Ru", 8.1, -15.6, 7.46], ["Ru", 5.39, -12.46, 1.04], ["Ru", 5.39, -12.47, 5.32], ["Ru", 5.39, -12.46, 9.58], ["Ru", 5.39, -10.91, -1.05], ["Ru", 4.04, -10.13, 1.05], ["Ru", 4.04, -10.12, 5.31], ["Ru", 5.39, -10.9, 7.47], ["Ru", 4.06, -10.11, 9.58], ["Ru", 2.69, -7.8, -3.21], ["Ru", 4.04, -8.57, -1.05], ["Ru", 2.7, -7.8, 1.07], ["Ru", 4.04, -8.57, 3.17], ["Ru", 4.06, -8.57, 7.46], ["Ru", 4.06, -8.56, 11.74], ["Ru", 8.1, -17.15, 5.33], ["Ru", 9.45, -17.9, 7.47], ["Ru", 1.35, -5.46, 1.09], ["Ru", 2.7, -6.23, 3.17], ["Ru", 2.71, -6.22, 7.46], ["Ru", 0.01, -3.11, 1.1], ["Ru", 1.36, -3.89, 3.2], ["Ru", 5.4, -12.47, -3.18], ["Ru", 6.75, -13.23, -1.07], ["Ru", 9.46, -14.82, 9.6], ["Ru", 0.01, -15.58, 3.17], ["Ru", 8.11, -12.46, 5.3], ["Ru", 8.1, -12.45, 9.6], ["Ru", 6.75, -10.13, 1.04], ["Ru", 8.12, -10.91, 3.18], ["Ru", 6.75, -10.12, 9.6], ["Ru", 8.1, -10.89, 11.72], ["Ru", 6.76, -10.1, 13.85], ["Ru", -2.68, -10.9, 7.47], ["Ru", 6.76, -8.57, -1.06], ["Ru", 5.39, -7.79, 1.05], ["Ru", 5.39, -7.78, 5.32], ["Ru", 5.39, -7.79, 9.6], ["Ru", 6.75, -8.56, 11.73], ["Ru", 5.4, -7.79, 13.86], ["Ru", 5.41, -6.23, -1.04], ["Ru", 4.05, -5.45, 1.07], ["Ru", 5.4, -6.22, 3.18], ["Ru", 5.39, -6.23, 7.46], ["Ru", 4.06, -5.44, 9.58], ["Ru", 5.41, -6.24, 11.74], ["Ru", 10.8, -15.58, 7.47], ["Ru", 4.07, -3.88, -1.04], ["Ru", 2.71, -3.11, 1.09], ["Ru", 4.05, -3.9, 3.19], ["Ru", 2.7, -3.1, 5.33], ["Ru", 4.05, -3.88, 7.47], ["Ru", 8.11, -12.46, 1.05], ["Ru", 9.46, -13.23, 3.19], ["Ru", 2.71, -1.56, 3.2], ["Ru", 8.1, -10.91, -1.05], ["Ru", 0.0, -17.13, 1.08], ["Ru", 6.75, -8.56, -5.33], ["Ru", 10.81, -12.46, 5.32], ["Ru", 1.36, -13.24, -1.06], ["Ru", 9.45, -10.14, 1.06], ["Ru", 10.79, -10.91, 3.2], ["Ru", 9.46, -10.14, 5.3], ["Ru", 10.82, -10.9, 7.46], ["Ru", 9.45, -10.13, 9.6], ["Ru", 0.01, -10.9, 3.19], ["Ru", 8.1, -7.78, -3.2], ["Ru", 9.44, -8.57, -1.08], ["Ru", 9.46, -8.58, 3.2], ["Ru", 8.1, -7.78, 5.31], ["Ru", 8.09, -7.8, 9.62], ["Ru", 1.35, -14.81, 5.32], ["Ru", 8.09, -6.24, -1.08], ["Ru", 6.75, -5.45, 1.06], ["Ru", 8.09, -6.23, 3.19], ["Ru", 6.73, -5.46, 5.32], ["Ru", 8.09, -6.24, 11.75], ["Ru", 12.15, -14.8, 5.34], ["Ru", 2.7, -15.58, -1.07], ["Ru", 5.4, -3.12, 1.06], ["Ru", 6.73, -3.91, 3.18], ["Ru", 5.39, -3.12, 5.34], ["Ru", 6.73, -3.9, 7.47], ["Ru", 10.79, -12.46, 1.07], ["Ru", 12.14, -13.24, 3.21], ["Ru", -1.35, -10.12, 9.59], ["Ru", 9.44, -10.13, -3.19], ["Ru", 10.79, -10.91, -1.06], ["Ru", 12.14, -10.13, 5.32], ["Ru", 2.69, -10.91, -1.05], ["Ru", 10.79, -7.8, 1.07], ["Ru", 12.14, -8.57, 3.2], ["Ru", 10.81, -7.79, 5.31], ["Ru", 1.35, -8.58, -1.06], ["Ru", 9.44, -5.47, 1.06], ["Ru", 10.79, -6.25, 3.2], ["Ru", 9.45, -5.48, 5.31], ["Ru", 10.8, -6.25, 7.46], ["Ru", 0.01, -6.24, 3.21], ["Ru", 2.68, -12.47, 9.58], ["Ru", 8.08, -3.1, 9.62], ["Ru", 6.73, -0.77, 5.33], ["Ru", 12.14, -10.13, 1.1], ["Ru", 13.48, -10.9, 3.2], ["Ru", 5.38, -17.14, 5.32], ["Ru", 13.5, -7.8, 1.08], ["Ru", 4.04, -8.57, -5.34], ["Ru", 13.49, -6.26, 3.19], ["Ru", 12.14, -5.49, 5.32], ["Ru", 4.05, -10.1, 13.86], ["Ru", 14.83, -10.12, 1.1], ["Ru", 5.4, -10.91, -5.33], ["Ir", 2.69, -12.47, 5.3], ["Ir", 4.04, -13.26, 7.46], ["Ir", 2.69, -10.9, 7.46], ["Ir", 2.69, -10.89, 11.71], ["Ir", -0.02, -7.79, 9.59], ["Ir", 6.74, -13.24, 3.19], ["Ir", 6.74, -13.25, 7.45], ["Ir", 6.75, -13.25, 11.71], ["Ir", 4.04, -10.14, -3.19], ["Ir", 5.38, -10.91, 3.17], ["Ir", 5.4, -10.88, 11.71], ["Ir", 2.7, -7.8, 5.32], ["Ir", 2.71, -7.8, 9.58], ["Ir", 1.34, -5.44, 5.33], ["Ir", 6.74, -14.79, 1.04], ["Ir", 8.1, -15.59, 3.21], ["Ir", 9.46, -13.25, 7.47], ["Ir", -1.33, -13.24, 3.17], ["Ir", 6.74, -10.13, 5.31], ["Ir", 8.1, -10.91, 7.46], ["Ir", 5.4, -7.78, -3.2], ["Ir", 6.75, -8.56, 3.18], ["Ir", 6.73, -8.57, 7.47], ["Ir", -4.05, -8.55, 7.46], ["Ir", 4.06, -5.46, -3.2], ["Ir", 4.06, -5.44, 5.33], ["Ir", 9.45, -14.8, 5.33], ["Ir", -2.68, -12.45, 5.34], ["Ir", 1.36, -0.78, 1.09], ["Ir", 6.76, -10.13, -3.19], ["Ir", 8.1, -7.79, 1.05], ["Ir", 9.47, -8.57, 7.46], ["Ir", -1.35, -8.57, 3.2], ["Ir", 8.1, -6.23, 7.45], ["Ir", 6.73, -5.45, 9.61], ["Ir", 5.39, -1.56, 3.2], ["Ir", 9.46, -5.46, 9.62], ["Ir", 9.43, -3.92, 3.18], ["Ir", 8.07, -3.12, 5.33], ["Ir", 9.44, -3.9, 7.48], ["Ir", -1.35, -3.89, 3.22], ["Ir", 8.08, -1.55, 7.48], ["Ir", 12.14, -8.56, -1.06], ["Ir", 6.75, -14.82, 9.59], ["Ir", 2.7, -6.25, -1.05], ["Ir", 10.8, -3.11, 5.33], ["Ir", 1.36, -3.91, -1.04], ["Ir", 10.8, -1.55, 7.48]]}, "notes_on_the_results": {"doubts": ["In r²SCAN, PBEsol and LDA a higher range of η moves the value by over 20%."]}, "run_times": ["relaxations with the learned potential PET-MAD, and not DFT, 4 runs (192 atoms): 36 to 55 s each on 4 vCPUs (AMD EPYC).", "PBEsol relaxation, in VASP, 4 runs (192 atoms): 1,174 to 2,541 s each on 32 vCPUs (AMD EPYC).", "r²SCAN single point with optical matrix elements, in VASP, 6 runs (192 atoms): 1,785 to 5,816 s each on 32 vCPUs (AMD EPYC, Intel Xeon).", "PBEsol single point with optical matrix elements, in VASP, 6 runs (192 atoms): 1,512 to 3,750 s each on 32 vCPUs (AMD EPYC).", "LDA single point with optical matrix elements, in VASP, 6 runs (192 atoms): 1,938 to 4,275 s each on 32 vCPUs (AMD EPYC)."]}